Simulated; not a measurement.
{"formula": "GaSe", "space_group": "P6_3/mmc", "property": "shifts of the vibrations at Γ with pressure", "method": {"name": "harmonic modes at Γ, from force constants by displacements in r²SCAN+rVV10, in cells with 2% less and more volume, with the shape and atoms relaxed", "program": "The DFT code, with our own scripts for the modes and their slopes", "known_error": "In our tests on 14 insulators without moments, half of 62 measured slopes, all under 10 cm⁻¹ per GPa, were met within 0.4, and nine in ten within 1.1."}, "notes": ["A Grüneisen parameter is −d ln ν/d ln V, and a slope is that times the frequency over the bulk modulus, both at zero pressure and 0 K.", "Under 50 cm⁻¹ neither a Grüneisen parameter nor a slope counts as a value, since a small error in the forces can change them much.", "In our tests, two codes' Grüneisen parameters differed by up to 0.15 for lines above 170 cm⁻¹, and mostly by up to 0.4 for those from 90 to 150, and none under 90 was compared. For a line near 90 cm⁻¹ that pressure softens fast, they were −5.9 and −4.4.", "Polar modes are taken at their transverse frequencies.", "The remaining notes are on the crystal's structure and ground state.", "The gap in r²SCAN+rVV10 is typically 20 to 30% too narrow, by our tests."], "caution": "Some of these results are doubtful; see the notes after them.", "values": {"highest_mode_slope_cm-1_per_GPa": 4.7, "highest_mode_gruneisen_parameter": 0.41, "least_gruneisen_parameter_of_modes_from_50_cm-1": -0.2, "modes": [{"frequency_cm-1": 18, "symmetry": "E2g", "allowed_in": "Raman", "gruneisen_parameter": null, "slope_cm-1_per_GPa": null, "kinetic_energy_and_motion": "Se 53%, Ga 47%"}, {"frequency_cm-1": 36, "symmetry": "B1g", "allowed_in": "neither Raman nor infrared", "gruneisen_parameter": null, "slope_cm-1_per_GPa": null, "kinetic_energy_and_motion": "Se 52%, Ga 48%"}, {"frequency_cm-1": 57, "symmetry": "E2u", "allowed_in": "neither Raman nor infrared", "gruneisen_parameter": -0.2, "slope_cm-1_per_GPa": -0.5, "kinetic_energy_and_motion": "Se 53%, Ga 47%"}, {"frequency_cm-1": 59, "symmetry": "E1g", "allowed_in": "Raman", "gruneisen_parameter": 0.3, "slope_cm-1_per_GPa": 0.7, "kinetic_energy_and_motion": "Se 53%, Ga 47%"}, {"frequency_cm-1": 129, "symmetry": "B2u", "allowed_in": "neither Raman nor infrared", "gruneisen_parameter": 0.5, "slope_cm-1_per_GPa": 2.2, "kinetic_energy_and_motion": "Se 85%, Ga 15%"}, {"frequency_cm-1": 135, "symmetry": "A1g", "allowed_in": "Raman", "gruneisen_parameter": 1.2, "slope_cm-1_per_GPa": 5.8, "kinetic_energy_and_motion": "Se 85%, Ga 15%"}, {"frequency_cm-1": 208, "symmetry": "E2u", "allowed_in": "neither Raman nor infrared", "gruneisen_parameter": 0.5, "slope_cm-1_per_GPa": 3.9, "kinetic_energy_and_motion": "Ga 53%, Se 47%; stretches Ga–Se"}, {"frequency_cm-1": 208, "symmetry": "E1g", "allowed_in": "Raman", "gruneisen_parameter": 0.51, "slope_cm-1_per_GPa": 3.9, "kinetic_energy_and_motion": "Ga 53%, Se 47%; stretches Ga–Se"}, {"frequency_cm-1": 213, "symmetry": "E1u", "allowed_in": "infrared", "gruneisen_parameter": 0.5, "slope_cm-1_per_GPa": 4.0, "kinetic_energy_and_motion": "Ga 53%, Se 47%; stretches Ga–Se"}, {"frequency_cm-1": 213, "symmetry": "E2g", "allowed_in": "Raman", "gruneisen_parameter": 0.51, "slope_cm-1_per_GPa": 4.1, "kinetic_energy_and_motion": "Ga 53%, Se 47%; stretches Ga–Se"}, {"frequency_cm-1": 239, "symmetry": "A2u", "allowed_in": "infrared", "gruneisen_parameter": 0.26, "slope_cm-1_per_GPa": 2.3, "kinetic_energy_and_motion": "Ga 53%, Se 47%"}, {"frequency_cm-1": 247, "symmetry": "B1g", "allowed_in": "neither Raman nor infrared", "gruneisen_parameter": 0.36, "slope_cm-1_per_GPa": 3.3, "kinetic_energy_and_motion": "Ga 52%, Se 48%"}, {"frequency_cm-1": 309, "symmetry": "A1g", "allowed_in": "Raman", "gruneisen_parameter": 0.4, "slope_cm-1_per_GPa": 4.6, "kinetic_energy_and_motion": "Ga 85%, Se 15%"}, {"frequency_cm-1": 310, "symmetry": "B2u", "allowed_in": "neither Raman nor infrared", "gruneisen_parameter": 0.41, "slope_cm-1_per_GPa": 4.7, "kinetic_energy_and_motion": "Ga 85%, Se 15%"}], "bulk_modulus_GPa": 27, "percent_change_of_axes_for_1_percent_of_volume": {"a": 0.16, "c": 0.69}}, "measured": ["Measured on GaSe (P-6m2): bulk modulus 35.5 GPa (synchrotron X-ray diffraction in a diamond anvil cell).", "Measured on GaSe (P-6m2): bulk modulus 28.6 GPa (the Reuss average, which is a lower bound, from measured elastic constants)."], "structure": {"cell": {"a": 3.754, "c": 16.115}, "sites": [["Ga", "4f", "1/3", "2/3", 0.1745], ["Se", "4f", "1/3", "2/3", 0.6027]], "relaxed_in": "r²SCAN+rVV10", "starting_structure": "a measured one from the Crystallography Open Database"}, "ground_state": {"method": "r²SCAN+rVV10", "program": "dft", "energy_above_hull_meV_per_atom": 0, "magnetic_order": "none"}, "notes_on_the_results": {"notes": ["The lowest frequency is too near zero to tell whether the crystal would distort, since for such a vibration a real one under 20 cm⁻¹ can't be told from an imaginary one.", "A separate calculation of its harmonic spectrum, by frozen waves, found no imaginary mode at its own wavevectors."]}, "run_times": {"this_property": ["r²SCAN+rVV10 relaxation in a fixed cell, 7 runs (8 atoms, 300 k-points): from 6 s (1 step) to 12 s (4 steps) on 16 vCPUs (AMD EPYC), summing to 64 s.", "r²SCAN+rVV10 finite-difference Γ-point phonons with their ground state, 4 runs (8 atoms): from 23 s (128 k-points) to 57 s (507 k-points) on 16 vCPUs (AMD EPYC), summing to 2.9 min.", "Together these used 63 vCPU-minutes."]}}